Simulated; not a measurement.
{"formula": "Sn", "space_group": "Fd-3m", "property": "the elastic constants, and the bulk, shear and Young's moduli", "method": {"name": "small strains, starting from the crystal as relaxed in PBE", "program": "our DFT code", "run_in": "PBE", "as_run": ["Our DFT code strained the relaxed crystal, in PBE."], "in_general": "The cell is strained slightly along each independent direction, its atoms are relaxed, and the elastic constants are read from the stresses, in the ground state's own method and magnetic order. The moduli are Hill's means for a dense polycrystal at 0 K. They say how a perfect crystal gives at first, and nothing of when it yields or breaks. Our DFT code, VASP or ABINIT gives the forces and stresses, and our own scripts fit the constants to them. Outside our DFT code they also relax the atoms, and they correct VASP's stress for its cutoff."}, "notes": ["Our DFT code strained the relaxed crystal, in PBE."], "structure": {"origin_choice": 2, "cell": {"a": 6.655}, "sites": [["Sn", "8a", 0.125, 0.125, 0.125]], "relaxed_in": "PBE", "starting_structure": "a measured one from the Crystallography Open Database"}, "values": {"bulk_modulus_in_GPa": 36, "shear_modulus_in_GPa": 21, "Young's_modulus_in_GPa": 52}, "notes_on_the_results": {"notes": ["Elastic constants in GPa (atoms relaxed under strains of about 2%): C₁₁ = 55.2, C₁₂ = 26.1, C₄₄ = 26.1.", "A polycrystal, by Hill's mean: bulk modulus 35.8 GPa, shear modulus 20.6 GPa, Young's modulus 51.9 GPa, Poisson's ratio 0.26."]}, "run_times": {"this_calculation": ["Our DFT code, PBE relaxation in a fixed cell for the elastic constants, 2 runs (2 atoms, 18×18×18 k-mesh, 3 steps): 9 to 51 s each on 16 vCPUs."]}}